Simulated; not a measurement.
{"formula": "Mg3Ag3Al2", "space_group": "Immm", "property": "plasma frequency and Fermi velocity", "method": {"name": "r²SCAN", "program": "The DFT code and BoltzTraP2 26.3.1", "known_error": "In our tests on 28 metals, its plasma frequencies missed the measured ones by 13% in the median and were mostly too high, most of all in the magnets Fe and FeSn, at 1.7 and 2.6 times the measured."}, "notes": ["BoltzTraP2 interpolated the bands from 5741 irreducible k-points. The sums over the Fermi surface are at 300 K, without spin–orbit coupling. The plasma frequency is Drude's, unscreened. All electrons are taken to have one mean free path λ, which isn't calculated. Correlations that make electrons heavier are left out."], "values": {"plasma_frequency_eV": 7.11, "rms_fermi_velocity_1e5_m_per_s": 11.1, "resistivity_times_mean_free_path_1e-16_ohm_m2": 11.3, "lowest_plasma_frequency_eV": 6.75, "highest_plasma_frequency_eV": 7.66, "resistivity_times_mean_free_path_along_best_axis_1e-16_ohm_m2": 9.98, "resistivity_times_mean_free_path_along_worst_axis_1e-16_ohm_m2": 12.5}, "structure": {"cell": {"a": 3.23, "b": 4.715, "c": 18.62}, "sites": [["Mg", "2a", 0, 0, 0], ["Mg", "4j", 0.5, 0, 0.3757], ["Ag", "2c", 0.5, 0.5, 0], ["Ag", "4j", 0.5, 0, 0.1284], ["Al", "4i", 0, 0, 0.2441]], "relaxed_in": "r²SCAN", "starting_structure": "a calculated one from the Alexandria database"}, "ground_state": {"method": "r²SCAN", "program": "dft", "energy_above_hull_meV_per_atom": 65, "magnetic_order": "none"}, "notes_on_the_results": {"notes": ["The plasma frequency is 7.66 eV along b, 6.88 along a and 6.75 along c, with a root mean square of 7.11. On their own k-mesh, these sums have 0.28 states per eV and atom at the Fermi level.", "The resistivity times λ is 9.98 × 10⁻¹⁶ Ω m² along b, 11.6 along a and 12.5 along c, with a harmonic mean of 11.3."]}, "run_times": {"this_property": ["r²SCAN single point with band energies (8 atoms, 336 k-points, bands at 98 k-points): 16 s on 4 vCPUs (AMD EPYC).", "r²SCAN single point with band energies, 12 runs (8 atoms, 336 k-points): from 10 s (bands at 268 k-points) to 22 s (bands at 1,435 k-points) on 16 vCPUs (AMD EPYC), summing to 2.9 min.", "BoltzTraP2, band interpolation and Boltzmann transport, 4 runs (8 atoms): from 10 s (4 bands, 98 irreducible k-points) to 24 s (5 bands, 1,728 irreducible k-points) on 4 vCPUs (AMD EPYC), summing to 57 s.", "BoltzTraP2, band interpolation and Boltzmann transport (8 atoms, 5 bands, 5,741 irreducible k-points): 1.8 min on 32 vCPUs (AMD EPYC).", "Together these used 1.8 vCPU-hours."]}}